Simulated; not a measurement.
{"formula": "HoHO", "space_group": "F-43m", "property": "elastic stiffness", "method": {"name": "r²SCAN, from the stresses under strains of about 1% with the atoms relaxed, at 0 K", "program": "our DFT code", "known_error": "In our tests of r²SCAN on semiconductors and insulators without moments, the bulk modulus was typically 6% from the measured one (167 crystals), and the shear modulus 4%, mostly too high (57)."}, "notes": ["The constants are the independent ones, in Voigt's notation.", "The first three moduli are a polycrystal's, as Hill's means of Reuss's and Voigt's bounds, and they give the sound speeds and the Debye temperature. The hydrostatic bulk modulus is a single crystal's, in the limit of zero pressure. The minimum conductivity is Cahill's estimate of what vibrations alone would carry in the same solid fully disordered, at high temperature, and isn't the crystal's.", "An elastically stable crystal can still have unstable vibrations.", "With 4f held in the core, any softening from those electrons' order or their response to a strain is left out. In our tests on 19 such crystals of trivalent lanthanides, eight of them elements, the bulk modulus was typically 4% from the measured one.", "The remaining notes are on the crystal's structure and ground state.", "Ho is calculated as trivalent, with its 4f electrons held in the core, so their moment and levels are left out. Its PAW file is pslibrary's, regenerated with an added f projector that was set by agreement with VASP.", "The gap in r²SCAN is usually too narrow, but the 4f levels that are left out, above all Pr's and Tb's, can really lie inside a wide gap, and make the real one narrower still."], "structure": {"cell": {"a": 5.232}, "sites": [["Ho", "4a", 0, 0, 0], ["O", "4c", 0.25, 0.25, 0.25], ["H", "4d", 0.75, 0.75, 0.75]], "relaxed_in": "r²SCAN", "starting_structure": "a calculated one from the Open Quantum Materials Database"}, "values": {"bulk_modulus_GPa": 142, "shear_modulus_GPa": 84.6, "young_modulus_GPa": 212, "poisson_ratio": 0.25, "elastically_stable": true, "elastic_constants_GPa": {"C11": 264, "C12": 81.7, "C44": 80.7}, "density_g_per_cm3": 8.44, "hydrostatic_bulk_modulus_GPa": 142, "bulk_modulus_bounds_GPa": [142, 142], "shear_modulus_bounds_GPa": [84.5, 84.8], "universal_anisotropy_index": 0.02, "bulk_over_shear_modulus": 1.68, "young_moduli_along_x_y_z_GPa": [225, 225, 225], "linear_compressibilities_along_x_y_z_per_TPa": [2.34, 2.34, 2.34], "longitudinal_sound_speed_km_per_s": 5.5, "transverse_sound_speed_km_per_s": 3.17, "mean_sound_speed_km_per_s": 3.52, "debye_temperature_K": 458, "minimum_lattice_thermal_conductivity_W_per_m_K": 1.3}, "ground_state": {"method": "r²SCAN", "program": "our DFT code", "energy_above_hull_meV_per_atom": 0, "magnetic_order_without_4f_moments": "none"}, "run_times": {"this_property": ["Our DFT code, r²SCAN relaxation in a fixed cell for the elastic constants, 2 runs (3 atoms, 8×8×8 k-mesh, 3 steps): 8 to 9 s each on 4 vCPUs (AMD EPYC)."]}}